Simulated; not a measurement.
{"film": "amorphous In–Ga oxide (In:Ga = 1:1)", "defect": "an oxygen vacancy", "method": "Plane-wave PAW DFT in VASP 6.6.1, with the potentials In_d, Ga_d_GW, Zn, O and H, at 450 eV, in a periodic amorphous cell of about 72 metal atoms, made self-consistent at the one k-point (¼, ¼, ¼). Each run begins with a rough one in PBEsol, which in a charged cell gives a BRMIX warning, as it starts from neutral atoms. Every run is a single point at a structure that r²SCAN relaxed in our DFT code, in a cell that a learned potential had quenched. A defect's structure is a minimum from a search about one site. It needn't be the lowest there, nor its charge the stable one. The cell has one defect for about 100 O, and a uniform background cancels any charge. Its O are matched to the perfect film's by the least movement, which also names any vacant site, and a distance from the defect is from the nearest of that site and its H. r²SCAN and LAK are meta-GGAs, and HSE06 is a screened hybrid. A shift is a core electron's binding energy, as XPS sees it, less its element's mean in the perfect cell. An initial-state shift has no hole, and is that of the depth of r²SCAN's 1s level, for the metals too. A shift with the hole comes from the cost in total energy of taking an electron from one atom's O 1s, In 3d, Ga 2p or Zn 2p shell and out of the cell, while the valence electrons relax, without spin, and the atoms and the other core electrons are held. That cost less the 1s level's depth is set against its mean over eight O, or two atoms of that metal, drawn at random from the perfect cell, and the difference is added to the initial-state shift. A defect's cell is aligned with the perfect one on the levels of the half of the atoms that lie furthest from the defect. The atoms described are any hydroxyl's O, the nearest metal to any H on metal and, where electrons are trapped, the nearby metal or pair of metals whose spheres gain most s electrons in r²SCAN. Beside an H, those must also match the metals that hold the electrons in our DFT code. If that leaves no O or no metal, the most changed one is added, which is that within 4 Å whose 1s level the defect moves most, up or down. In, Ga and Zn count as bonded to O within 2.65, 2.35 and 2.5 Å, and to H within 2.45, 2.2 and 2.25, and H to O within 1.3.", "film's_making": "The film is modelled by 8 cubic, periodic and stoichiometric cells of 180 atoms, with no surface and no hydrogen of their own. A learned potential cooled each from a melt, at 10 K/ps from 1,900 to 700 K, at no pressure. r²SCAN relaxed the cells to zero pressure, though a cube keeps a shear stress of about 1 GPa, and aged them: it put a vacancy (neutral, and +2) or a proton at each O, or a hydride beside each metal atom, relaxed, undid that and relaxed again, and kept any form that was over 0.04 eV lower with no O–O or metal–metal bond. A wider search can still find lower ones. A sputtered or ALD film isn't made so, and its structure may differ.", "known_errors": "An initial-state shift can have the wrong sign beside a defect: in our first 450 or so defects, r²SCAN's hole added 0.4 to 1.0 eV at a hydroxyl, and took 0.3 to 1.0 eV from a metal with trapped electrons, 0.2 ± 0.1 from a hydride's metal and 0.1 ± 0.2 from an O beside a vacancy. Beside a charged defect that was alone, with no free carriers, the shifts would be roughly 0.2 eV higher for each positive charge and lower for each negative one, which can be 100% of them, and that isn't added. The few drawn atoms leave the zero of the shifts with a hole unsure by about 0.04 eV, or 8% of a shift of 0.5 eV. In five defects' cells, a cutoff of 600 eV or four k-points moved r²SCAN's shifts by at most 0.01 eV, or 2% of their mean size. Between gases, such shifts were within about 5% of those of PySCF with all electrons, though each metal had only two or three gases. No larger cell was tried, and no second code has repeated a film.", "lab_check": "Against hydroxyls' measured O 1s shifts in eight crystalline hydroxides and oxyhydroxides, r²SCAN's were 14% (0.16 eV) off on average, mostly too small, which passes our bar of 25%. LAK's and HSE06's were 12% off. In amorphous InGaZnO₄, ZnGa₂O₄ and ZnAl₂O₄, seven separations of O 1s from a metal's line, less the same in that metal's own oxide, were 92% (0.23 eV) off in r²SCAN, which misses that bar, though the sources themselves scatter by 0.1 to 0.3 eV. The shifts of metal–metal bonds in GaSe and InSe had the right sign and were 33% too small, but are too few for a test. No shift at a vacancy or a hydride was checked.", "series": "XPS shifts: oxygen vacancies in amorphous In–Ga oxide (In:Ga = 1:1)", "cell": {"name": "cell 7, site 87", "atoms_with_no_defect": "In36 Ga36 O108", "side_Å": 13.26, "film's_density_g/cm³": 6.02}, "charge": "+2", "metals_about_the_vacant_site_in_the_perfect_film": "InGa2", "atoms_within_4_Å_of_the_defect_or_described_below,_by_their_numbers_in_this_cell,_xyz_in_Å": "the vacant site: 0.00 0.00 0.00; O 167: 1.18 1.08 0.80; Ga 41: 0.86 -0.59 1.78; O 141: 0.05 -2.06 0.90; In 4: -0.29 -1.91 -1.20; O 147: 1.59 -0.66 -1.56; Ga 47: 1.87 1.09 -0.92; O 115: -0.95 -0.24 2.67; O 106: -2.93 0.08 0.54; Ga 68: -2.11 0.99 1.91; O 160: 2.65 -1.09 1.23; O 90: -1.27 2.54 1.47; O 148: -0.76 -1.00 -3.01; O 175: -2.29 -2.43 -1.07; In 33: 0.86 3.02 1.58; O 94: 1.42 2.54 -1.98; In 30: 2.57 -2.43 -0.33; In 15: -3.24 -1.98 0.75; O 143: 1.08 -3.50 -1.33; O 104: -0.84 1.79 -3.40; O 151: 1.39 -0.54 3.65; O 126: 3.77 0.85 -0.87; Ga 52: -2.00 0.31 -3.41", "about_this_form": ["A wider search in r²SCAN has since found a lower form at this site and charge."], "atoms": [{"line": "O 1s of atom 126", "is": "the most changed O within 4 Å", "neighbours_(and_how_many_O_each_metal_has)": "Ga at 1.92 Å (4 O), In at 2.15 Å (5 O), In at 2.25 Å (6 O), In at 2.34 Å (6 O)", "from_the_defect_Å": 3.96, "in_the_perfect_film": "In at 2.07 Å (6 O), In at 2.08 Å (6 O), In at 2.11 Å (6 O)", "moved_from_there_Å": 0.42, "initial-state_shift_in_r²SCAN_eV": 0.34, "of_which_the_change_from_the_perfect_film_eV": 1.25, "shift_with_the_hole_eV": {"r²SCAN": 0.19, "LAK": 0.2, "HSE06": 0.2}}, {"line": "In 3d of atom 4", "is": "the most changed metal within 4 Å", "neighbours": "O at 2.08, 2.08, 2.10, 2.14 and 2.28 Å; nearest metal In at 3.03 Å", "from_the_defect_Å": 2.28, "in_the_perfect_film": "O at 2.07, 2.10, 2.11, 2.14 and 2.19 Å; nearest metal Ga at 3.01 Å", "moved_from_there_Å": 0.34, "initial-state_shift_in_r²SCAN_eV": 0.33, "of_which_the_change_from_the_perfect_film_eV": 0.48, "shift_with_the_hole_eV": {"r²SCAN": 0.29, "LAK": 0.29, "HSE06": 0.31}}], "other_atoms_within_4_Å": {"columns": "the atom (and its neighbours), its distance from the defect in Å, its initial-state shift in r²SCAN, and the change in that from the perfect film, in eV", "rows": ["O 167 (InGa2, was In2Ga) 1.79 0.41 0.91", "Ga 41 (5 O) 2.06 0.17 0.19", "O 141 (In2Ga) 2.25 0.13 0.49", "O 147 (In3Ga, was InGa2) 2.32 0.11 0.32", "Ga 47 (4 O) 2.35 0.20 0.30", "O 115 (Ga3) 2.84 0.20 0.04", "O 106 (In2Ga) 2.98 0.15 0.21", "Ga 68 (4 O) 3.02 -0.08 0.01", "O 160 (In2Ga) 3.12 -0.34 0.10", "O 90 (InGa2) 3.20 0.04 -0.06", "O 148 (InGa2) 3.27 0.42 0.58", "O 175 (In2Ga) 3.51 0.04 0.09", "In 33 (6 O) 3.52 -0.15 0.12", "O 94 (InGa2) 3.52 0.14 0.15", "In 30 (5 O) 3.56 0.37 0.01", "In 15 (4 O, was 5 O) 3.87 0.23 0.07", "O 143 (In2Ga) 3.90 0.22 -0.04", "O 104 (Ga3) 3.93 0.00 0.36", "O 151 (Ga3) 3.94 0.41 0.07", "Ga 52 (4 O) 3.96 0.05 0.32"]}, "initial-state_shifts_in_r²SCAN_of_the_cell's_107_O": {"mean_change_from_the_perfect_film_of_the_14_within_4_Å_eV": 0.32, "greatest_eV": {"here": 1.12, "at_the_same_sites_in_the_perfect_film": 1.08}, "number_over_+0.8_eV": {"here": 2, "at_the_same_sites_in_the_perfect_film": 2}}, "rough_addition_to_the_shifts_beside_the_defect_if_it_were_alone,_with_no_background_or_free_carriers,_as_a_point_charge_in_the_film's_calculated_static_permittivity_eV": 0.39, "mean_seconds_for_one_hole_on_16_vCPUs,_with_the_last_two_starting_from_r²SCAN's_orbitals": {"the start in PBEsol": 254, "r²SCAN": 368, "LAK": 463, "HSE06": 2820}, "run_times": ["r²SCAN ground state, with core levels and field gradients, in VASP, 2 runs (179 to 180 atoms): 663 to 705 s each on 16 vCPUs (AMD EPYC).", "single points with a core hole in r²SCAN, then LAK, then HSE06, in VASP, 2 runs (179 atoms): 2,825 to 4,990 s each on 16 vCPUs (AMD EPYC).", "LAK ground state, with core levels and field gradients, in VASP (179 atoms): 1,111 s on 16 vCPUs (AMD EPYC).", "HSE06 ground state, with core levels and field gradients, in VASP (179 atoms): 2,424 s on 16 vCPUs (AMD EPYC)."]}